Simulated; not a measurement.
{"formula": "Ti3SiC2", "space_group": "P6_3/mmc", "property": "relaxed structure and ground state", "method": {"name": "optB88-vdW", "program": "VASP 6.6.1", "in_general": "The crystal is relaxed with density functional theory in VASP, a plane-wave PAW code, using optB88-vdW, a nonlocal van der Waals functional, with spin. DFT starts from a learned potential's guess (PET-MAD or PET-OMat) where that lies near the starting structure, and from the starting structure too where the guess goes far. A few collinear magnetic orders are tried wherever a moment survives, and the relaxation keeps the starting symmetry unless such an order lowers it. All this is at 0 K, for perfectly ordered crystals, without zero-point energy, spin–orbit coupling or a Hubbard U. VASP gives the energies, forces and stresses, and our own optimiser moves the atoms and the cell, with the stress corrected for the finite cutoff."}, "structure": {"cell": {"a": 3.078, "c": 17.684}, "sites": [["Ti", "2a", 0, 0, 0], ["Ti", "4f", "1/3", "2/3", 0.1349], ["Si", "2b", 0, 0, 0.25], ["C", "4f", "1/3", "2/3", 0.5724]], "relaxed_in": "optB88-vdW", "starting_structure": "a measured one from the Crystallography Open Database", "before_relaxation": {"space_group": "P6_3/mmc", "cell": {"a": 3.058, "c": 17.623}, "sites": [["Ti", "2a", 0, 0, 0], ["Ti", "4f", "1/3", "2/3", 0.1355], ["Si", "2b", 0, 0, 0.25], ["C", "4f", "1/3", "2/3", 0.5722]]}}, "values": {"volume_Å3_per_atom": 12.09, "density_g_per_cm3": 4.48, "formation_energy_eV_per_atom": -0.894, "band_gap_eV": 0.0, "magnetic_order": "none"}, "measured": ["Measured at an unlisted temperature: a = 3.058 Å and c = 17.623 Å (Kisi et al., Journal of Physics and Chemistry of Solids, 1998; COD 9009647). The relaxed volume is 1.7% larger. In the measured cell, the relaxed fractional coordinates put every atom within 0.02 Å of its measured place."], "notes_on_the_results": {"notes": ["Relaxed Ti₃SiC₂: space group P6_3/mmc, 12 atoms in the primitive cell, 12.09 Å³ per atom, 4.48 g/cm³", "Neighbours: Ti1 has 6 C at 2.19 Å and 12 Ti (6 at 2.98 and 6 at 3.08 Å) [TiC₆ octahedron]. Ti2 has 3 C at 2.09 Å, 3 Si at 2.70 Å and 9 Ti (3 at 2.98 and 6 at 3.08 Å). Si has 6 Ti at 2.70 Å. C has 6 Ti (3 at 2.09 and 3 at 2.19 Å) [CTi₆ octahedron, angles 88 to 95°]. The shortest Si–Si distance is 3.08 Å.", "Formation energy: −0.894 eV per atom, from hcp Ti (space group P6_3/mmc), Si (space group Fd-3m) and graphite (space group P6_3/mmc).", "Magnetism: no moments. No lower state came from starting with parallel spins.", "Band gap (optB88-vdW): none, so it is a metal. The density of states at the Fermi level, averaged over about 0.1 eV, is 0.33 per eV per atom."]}, "run_times": {"this_calculation": ["VASP, optB88-vdW single point, 4 runs (12 atoms): from 57 s (36 k-points, spin-polarised, light settings) to 2.5 min (200 k-points, spin-polarised, light settings) on 16 vCPUs, summing to 7.1 min.", "The learned potential PET-OMat, finite-difference Hessian to precondition DFT's relaxation, 2 runs (12 atoms): 11 to 15 s each on 4 vCPUs (Intel Xeon).", "VASP, optB88-vdW relaxation, 2 runs (12 atoms): 5.0 min (507 k-points, 3 steps) and 5.2 min (200 k-points, 4 steps) on 16 vCPUs (Intel Xeon).", "VASP, optB88-vdW single point with band energies (12 atoms, 507 k-points, bands at 90 k-points): 3.0 min on 16 vCPUs (Intel Xeon).", "Together these used 5.4 vCPU-hours."]}}